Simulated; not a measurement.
{"material": "amorphous Si₀.₉Hf₀.₁O₂ on monolayer MoTe₂", "family": "amorphous insulators on monolayer channels", "design": {"channel": "MoTe2", "host": "Si", "guest": "Hf", "share": 0.1, "nitrogen": 0}, "what": "one cell of amorphous Si₀.₉Hf₀.₁O₂", "formula": "Hf4O76Si34", "method": "Quenched from the melt with the learned potential PET-MAD, which also gave the vibrations, and relaxed with its cell in r²SCAN (our DFT code). The gap with vibrations is from one snapshot, so its difference from the gap at rest is noisy. A gap is at Γ. It passes over one filled level for every 20 anions, and up to as many empty ones that are spread over fewer than ten atoms. The optical permittivity is from r²SCAN in VASP.", "check_against_measurements": {"summary": "This method failed its check, against 20 barriers for holes by photoemission on MoS₂ and WS₂ of one or more layers. A change of insulator was 1.31 eV off (root mean square), where 0.5 was allowed and predicting no change gives 1.28. The values were 1.0 eV off, and the worst, one each of TiO₂ and ZnO, 2.5 eV. Three changes of channel on silica were 0.95 eV off, against 0.57. Six conduction edges by internal photoemission were from 0.4 eV too low to 1.4 eV too high. These figures are from before hydrogen was tethered to the anions in the melt. The channel's gap, which the barrier for electrons subtracts, is unchecked, as are the density, the permittivity and the bonds.", "properties": {}}, "caveats": ["By our own rule, a cell is partly crystallised if its cations' strongest Bragg peak is over half a perfect crystal's. Glassy ones have 0.15 to 0.4 of it, and some lie between.", "The hybrid's gaps of these glasses can miss those of real films by about 2 eV either way. Silica's is 9.9 eV against a measured 8.9 (Afanas'ev and Stesmans, 2000)."], "quench_ps": 13.8, "partly_crystallised": false, "density_g_cm3": 2.445, "optical_permittivity_zz": 2.069, "gap_ev": {"r2scan": 6.332, "hse06": 7.412, "dielectric_dependent_pbe0": 10.627, "dielectric_dependent_pbe0_with_vibrations": 9.43}, "cations": {"Hf": {"anions_around": 4.75, "median_bond_angstrom": 1.968}, "Si": {"anions_around": 3.971, "median_bond_angstrom": 1.621}}, "largest_force_left_ev_angstrom": 0.038, "structure_from_learned_potential": {"lattice_angstrom": [[12.488, 0.0, 0.0], [0.0, 12.488, 0.0], [0.0, 0.0, 12.488]], "sites_fractional": [["O", 0.7839, 0.8969, 0.6844], ["O", 0.2544, 0.1163, 0.6999], ["O", 0.8952, 0.439, 0.5029], ["O", 0.2878, 0.9523, 0.2953], ["Si", 0.3555, 0.5678, 0.8049], ["Si", 0.0338, 0.946, 0.5677], ["Si", 0.8234, 0.2178, 0.7516], ["Si", 0.1227, 0.5076, 0.2706], ["O", 0.9643, 0.3306, 0.0578], ["O", 0.0146, 0.4062, 0.6691], ["O", 0.1998, 0.9986, 0.8604], ["Si", 0.8219, 0.0117, 0.4452], ["O", 0.9332, 0.9608, 0.4879], ["O", 0.1342, 0.2448, 0.5896], ["O", 0.5289, 0.2474, 0.9435], ["Si", 0.8953, 0.8916, 0.7516], ["Si", 0.5758, 0.5776, 0.8707], ["O", 0.0011, 0.6281, 0.5001], ["O", 0.8835, 0.1402, 0.1483], ["Si", 0.4822, 0.9603, 0.6825], ["O", 0.0461, 0.0616, 0.2656], ["Si", 0.918, 0.0685, 0.2466], ["O", 0.1929, 0.0057, 0.0666], ["Si", 0.4296, 0.1088, 0.5028], ["O", 0.3595, 0.5575, 0.4932], ["O", 0.4013, 0.9903, 0.7784], ["Si", 0.2908, 0.6014, 0.3924], ["O", 0.6082, 0.6438, 0.9787], ["O", 0.3406, 0.3519, 0.9158], ["O", 0.6724, 0.9827, 0.1931], ["O", 0.3463, 0.1497, 0.8901], ["O", 0.9528, 0.7774, 0.7861], ["O", 0.8742, 0.9215, 0.8795], ["Si", 0.0516, 0.423, 0.0604], ["O", 0.6492, 0.4783, 0.835], ["O", 0.939, 0.6869, 0.1875], ["O", 0.4521, 0.2721, 0.7509], ["O", 0.5953, 0.3816, 0.6453], ["O", 0.8554, 0.1023, 0.358], ["Si", 0.0812, 0.726, 0.4665], ["Si", 0.7599, 0.9061, 0.2545], ["Si", 0.4921, 0.3028, 0.6307], ["O", 0.9077, 0.7244, 0.9866], ["O", 0.4664, 0.7184, 0.1205], ["O", 0.9958, 0.5393, 0.0394], ["O", 0.4012, 0.36, 0.5587], ["O", 0.452, 0.5403, 0.8885], ["O", 0.7453, 0.2236, 0.9951], ["Si", 0.9085, 0.6283, 0.0736], ["O", 0.4991, 0.816, 0.306], ["Si", 0.4158, 0.2564, 0.8735], ["Si", 0.2254, 0.4017, 0.879], ["O", 0.2296, 0.4967, 0.3428], ["O", 0.5698, 0.6644, 0.7736], ["O", 0.0297, 0.088, 0.9687], ["O", 0.1179, 0.4252, 0.1724], ["O", 0.8279, 0.5874, 0.3722], ["Si", 0.5924, 0.9686, 0.0915], ["Hf", 0.9151, 0.1949, 0.0016], ["O", 0.7939, 0.5788, 0.1073], ["Si", 0.4723, 0.7509, 0.7863], ["Si", 0.0521, 0.7307, 0.2333], ["O", 0.4921, 0.8326, 0.6902], ["Si", 0.1337, 0.3577, 0.6546], ["O", 0.8789, 0.9444, 0.2207], ["O", 0.126, 0.0355, 0.5488], ["O", 0.434, 0.9955, 0.5686], ["Si", 0.1174, 0.9943, 0.9614], ["O", 0.472, 0.0817, 0.3848], ["O", 0.1873, 0.3399, 0.7717], ["O", 0.5845, 0.6213, 0.2671], ["Si", 0.2975, 0.0619, 0.8079], ["Si", 0.7254, 0.0123, 0.6639], ["O", 0.9863, 0.96, 0.6881], ["O", 0.8638, 0.2647, 0.6355], ["Hf", 0.7418, 0.6321, 0.2479], ["O", 0.6118, 0.0573, 0.996], ["O", 0.7394, 0.7837, 0.2274], ["O", 0.2066, 0.4436, 0.5888], ["O", 0.6133, 0.8508, 0.0438], ["Si", 0.334, 0.4679, 0.5817], ["Si", 0.6324, 0.1803, 0.9731], ["Si", 0.2029, 0.1344, 0.5832], ["Hf", 0.4406, 0.9603, 0.2887], ["Si", 0.6873, 0.4023, 0.7365], ["Si", 0.4813, 0.699, 0.2512], ["O", 0.4723, 0.7909, 0.9109], ["O", 0.4743, 0.99, 0.1379], ["O", 0.38, 0.5032, 0.6967], ["O", 0.7486, 0.9235, 0.3829], ["Si", 0.9332, 0.5393, 0.4301], ["O", 0.7975, 0.4522, 0.6877], ["O", 0.1022, 0.828, 0.1695], ["Si", 0.9535, 0.8191, 0.913], ["O", 0.2439, 0.5285, 0.8549], ["O", 0.3717, 0.6513, 0.3042], ["O", 0.7848, 0.0948, 0.7431], ["O", 0.5093, 0.1921, 0.5649], ["O", 0.7127, 0.2834, 0.7832], ["Hf", 0.1574, 0.9664, 0.2108], ["O", 0.0812, 0.8255, 0.5496], ["O", 0.1381, 0.3935, 0.9699], ["O", 0.356, 0.6934, 0.774], ["O", 0.7463, 0.052, 0.5425], ["Si", 0.5379, 0.7488, 0.016], ["O", 0.3038, 0.1453, 0.5009], ["O", 0.0145, 0.4929, 0.3398], ["Si", 0.8941, 0.3915, 0.6223], ["O", 0.1322, 0.6295, 0.2256], ["O", 0.9091, 0.2308, 0.8433], ["O", 0.2029, 0.6851, 0.4423], ["O", 0.0627, 0.8743, 0.9551], ["O", 0.6008, 0.0105, 0.697], ["O", 0.0335, 0.7721, 0.3546]]}, "structure_after_r2scan": {"lattice_angstrom": [[12.198, 0.127, 0.244], [0.127, 12.674, -0.129], [0.244, -0.129, 12.681]], "sites_fractional": [["O", 0.7869, 0.9007, 0.6882], ["O", 0.2442, 0.1093, 0.7005], ["O", 0.901, 0.4351, 0.5029], ["O", 0.2861, 0.9634, 0.298], ["Si", 0.3513, 0.576, 0.797], ["Si", 0.0354, 0.9451, 0.5631], ["Si", 0.8334, 0.2197, 0.7554], ["Si", 0.1254, 0.5068, 0.2628], ["O", 0.9589, 0.337, 0.0562], ["O", 0.0184, 0.4087, 0.6686], ["O", 0.1902, 0.9985, 0.8614], ["Si", 0.821, 0.017, 0.4481], ["O", 0.9349, 0.9646, 0.4861], ["O", 0.1377, 0.2429, 0.5893], ["O", 0.5202, 0.2293, 0.9371], ["Si", 0.8992, 0.8922, 0.7527], ["Si", 0.5729, 0.5794, 0.8673], ["O", 0.9939, 0.6263, 0.5037], ["O", 0.8755, 0.1546, 0.1556], ["Si", 0.4872, 0.9647, 0.6935], ["O", 0.0416, 0.0654, 0.2592], ["Si", 0.9105, 0.0778, 0.2461], ["O", 0.1926, 0.0007, 0.0652], ["Si", 0.442, 0.1012, 0.5077], ["O", 0.3639, 0.5451, 0.4806], ["O", 0.3993, 0.9989, 0.786], ["Si", 0.2922, 0.5911, 0.3865], ["O", 0.6064, 0.6413, 0.9747], ["O", 0.3452, 0.3595, 0.9063], ["O", 0.6538, 0.9749, 0.2032], ["O", 0.3235, 0.1604, 0.8864], ["O", 0.9597, 0.7805, 0.7862], ["O", 0.8718, 0.9223, 0.8795], ["Si", 0.0494, 0.4257, 0.055], ["O", 0.6454, 0.4771, 0.8335], ["O", 0.9411, 0.6919, 0.181], ["O", 0.4518, 0.2602, 0.7463], ["O", 0.5997, 0.3737, 0.6488], ["O", 0.8517, 0.1069, 0.363], ["Si", 0.0757, 0.7197, 0.4645], ["Si", 0.7543, 0.9109, 0.2603], ["Si", 0.4978, 0.2959, 0.6304], ["O", 0.9049, 0.7261, 0.9828], ["O", 0.4656, 0.7187, 0.1219], ["O", 0.9973, 0.5426, 0.0339], ["O", 0.4091, 0.3577, 0.5624], ["O", 0.4449, 0.5475, 0.8807], ["O", 0.7378, 0.2177, 0.9936], ["Si", 0.9088, 0.6338, 0.0692], ["O", 0.4915, 0.8138, 0.3061], ["Si", 0.4096, 0.2531, 0.8675], ["Si", 0.2268, 0.4063, 0.8701], ["O", 0.2344, 0.4908, 0.3298], ["O", 0.5724, 0.6666, 0.7746], ["O", 0.0206, 0.085, 0.9805], ["O", 0.1164, 0.4275, 0.1634], ["O", 0.8251, 0.5836, 0.3756], ["Si", 0.5873, 0.9609, 0.0941], ["Hf", 0.9098, 0.2005, 0.0065], ["O", 0.7926, 0.5868, 0.1079], ["Si", 0.4732, 0.7548, 0.7922], ["Si", 0.0543, 0.7283, 0.2331], ["O", 0.4992, 0.8391, 0.7034], ["Si", 0.1395, 0.3564, 0.6512], ["O", 0.8688, 0.9575, 0.2157], ["O", 0.1285, 0.0334, 0.5443], ["O", 0.4469, 0.9951, 0.5787], ["Si", 0.1117, 0.992, 0.9671], ["O", 0.4848, 0.0692, 0.3903], ["O", 0.1948, 0.342, 0.7644], ["O", 0.5884, 0.6248, 0.2641], ["Si", 0.2863, 0.0653, 0.8091], ["Si", 0.7309, 0.0174, 0.6711], ["O", 0.9905, 0.9573, 0.6852], ["O", 0.8752, 0.2648, 0.6397], ["Hf", 0.7482, 0.6377, 0.2523], ["O", 0.614, 0.0499, 0.0049], ["O", 0.7431, 0.788, 0.2388], ["O", 0.2109, 0.44, 0.5835], ["O", 0.6173, 0.8453, 0.0447], ["Si", 0.34, 0.4669, 0.5766], ["Si", 0.626, 0.169, 0.9737], ["Si", 0.2039, 0.13, 0.5837], ["Hf", 0.4428, 0.9592, 0.2887], ["Si", 0.6889, 0.3993, 0.7377], ["Si", 0.4805, 0.6988, 0.2491], ["O", 0.4706, 0.7912, 0.9169], ["O", 0.4627, 0.9817, 0.1351], ["O", 0.3803, 0.5172, 0.6855], ["O", 0.746, 0.9325, 0.3867], ["Si", 0.9318, 0.5369, 0.4322], ["O", 0.7983, 0.4515, 0.6863], ["O", 0.1083, 0.8282, 0.1808], ["Si", 0.952, 0.8205, 0.9123], ["O", 0.238, 0.5312, 0.8455], ["O", 0.3715, 0.6463, 0.3005], ["O", 0.7949, 0.0985, 0.7446], ["O", 0.5206, 0.1884, 0.5612], ["O", 0.7192, 0.2862, 0.7866], ["Hf", 0.1589, 0.9686, 0.2098], ["O", 0.0801, 0.8238, 0.5409], ["O", 0.1367, 0.3933, 0.9615], ["O", 0.3541, 0.7016, 0.7763], ["O", 0.7458, 0.0544, 0.5504], ["Si", 0.5379, 0.7473, 0.0167], ["O", 0.3133, 0.1389, 0.5076], ["O", 0.0175, 0.4955, 0.3386], ["Si", 0.8991, 0.3902, 0.6211], ["O", 0.1358, 0.6267, 0.2204], ["O", 0.9159, 0.2297, 0.8481], ["O", 0.1995, 0.6729, 0.4397], ["O", 0.058, 0.8738, 0.9616], ["O", 0.6043, 0.0183, 0.7128], ["O", 0.0247, 0.7588, 0.3552]]}, "run_times": ["r²SCAN and HSE06 on the channel in our DFT code, 2 runs (3 to 12 atoms): 17 to 235 s each on 16 vCPUs (AMD EPYC, Intel Xeon).", "melt, quench and vibrations of the glass with PET-MAD, 6 runs (114 atoms): 2,569 to 2,647 s each on 4 vCPUs (AMD EPYC).", "r²SCAN relaxation of the glass in our DFT code, 6 runs (114 atoms): 123 to 323 s each on 16 vCPUs (AMD EPYC, Intel Xeon).", "levels of the glass in our DFT code, once with HSE06 and twice with dielectric-dependent PBE0, 6 runs (114 atoms): 223 to 369 s each on 16 vCPUs (AMD EPYC, Intel Xeon).", "melt and quench of the film with PET-MAD, 16 runs (168 atoms): 1,228 to 3,355 s each on 4 vCPUs (AMD EPYC, Intel Xeon).", "relaxation of the sheet on the film with PET-MAD and D3, 16 runs (204 atoms): 530 to 1,029 s each on 4 vCPUs (AMD EPYC, Intel Xeon).", "r²SCAN+rVV10 relaxation of the stack in our DFT code, 16 runs (204 atoms): 97 to 325 s each on 16 vCPUs (AMD EPYC, Intel Xeon)."]}